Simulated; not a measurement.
{"formula": "CuCl", "space_group": "F-43m", "property": "the elastic constants, and the bulk, shear and Young's moduli, in HSE06", "method": {"name": "small strains in HSE06, starting from the crystal as relaxed in HSE06", "program": "dft", "run_in": "HSE06", "as_run": ["The DFT code strained the relaxed crystal in HSE06. Its stresses are corrected for a coarse k-mesh by runs of r²SCAN."], "in_general": "The crystal is relaxed in HSE06, with D3 dispersion if its ground state is in HSE06+D3 or has layers, chains or molecules, and strained slightly along each independent direction, in its magnetic order. Each cell's atoms are relaxed on a coarse k-mesh, and r²SCAN's change of stress on a fine one corrects for that, except in magnetic, correlated or nearly gapless insulators. The moduli are Hill's means at 0 K. The DFT code relaxes the crystal and each strained cell's atoms, and gives the stresses. Our own scripts combine them and fit the constants."}, "notes": ["The DFT code strained the relaxed crystal in HSE06. Its stresses are corrected for a coarse k-mesh by runs of r²SCAN."], "structure": {"cell": {"a": 5.447}, "sites": [["Cu", "4a", 0, 0, 0], ["Cl", "4c", 0.25, 0.25, 0.25]], "relaxed_in": "HSE06", "starting_structure": "a measured one from the Crystallography Open Database"}, "values": {"bulk_modulus_in_HSE06_in_GPa": 46, "shear_modulus_in_HSE06_in_GPa": 11, "Young's_modulus_in_HSE06_in_GPa": 31}, "notes_on_the_results": {"notes": ["Elastic constants in GPa (atoms relaxed under strains of about 1%): C₁₁ = 54.3, C₁₂ = 42.0, C₄₄ = 16.9.", "A polycrystal, by Hill's mean: bulk modulus 46.1 GPa, shear modulus 11.3 GPa, Young's modulus 31.3 GPa, Poisson's ratio 0.39.", "Held at the hybrid's lattice and not its own, and with its atoms relaxed, r²SCAN gives a bulk modulus of 43.8 GPa and a shear modulus of 11.5 GPa."]}, "run_times": {"this_calculation": ["r²SCAN relaxation in a fixed cell for the elastic constants, 3 runs (2 atoms, 11×11×11 k-mesh): from 4 s (1 step) to 24 s (3 steps) on 4 vCPUs (Intel Xeon), summing to 51 s.", "HSE06 relaxation in a fixed cell for the elastic constants, 2 runs (2 atoms, 6×6×6 k-mesh, 3 steps): 16 to 17 s each on 16 vCPUs (Intel Xeon).", "r²SCAN single point for the elastic constants, 4 runs (2 atoms): from 3 s (6×6×6 k-mesh) to 7 s (11×11×11 k-mesh) on 4 vCPUs (Intel Xeon), summing to 18 s.", "Together these used 13 vCPU-minutes."]}}